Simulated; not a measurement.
{"formula": "Y2Ni3", "space_group": "Cmce", "property": "orbital make-up of the electronic states", "method": {"name": "r²SCAN, with Löwdin's projections of the states", "program": "our DFT code", "known_error": "In our tests on 61 crystals, our DFT code and VASP agreed within 0.05 eV on a centre and 1 point on a share nine times in ten, but another choice of orbitals often changes a share by 10 to 60% of itself, and typically moves a centre by 0.1 eV, or by 0.3 for an early metal's d and 0.7 for a metal's p."}, "notes": ["Our DFT code projects the states on free atoms' orbitals, made orthogonal by Löwdin's method, and our own script averages over energy, so counts and shares are approximate.", "A shell's centre is the mean energy of the middle 80% of its filled states, over all its element's atoms, and its marks are the means around their 10% and 90% points. Its count includes its share of the bonds, so a formally empty shell has one too.", "Energies are from the Fermi level, and states are counted down to −12 eV, or −17 for Y 4d. A shell may have gaps between its marks, so its centre is a mean and needn't be a level. Weight in a distant band can pull a mark far out, and the centre too.", "Densities of states are of both spins, and are converged to about 5%, except beside narrow peaks and in dips. Those at the Fermi level are averaged over about 0.1 eV, so beside a steep edge they take in its tail.", "The rest of the states lies in shells that aren't named, such as most elements' outer s, or in no orbital, as between the atoms. Most metals' empty p shells aren't projected on, so their neighbours' counts and shares take in part of that weight.", "The d shell of Y is wide enough to take in part of the neighbours' states, so its weight in the filled states and at the Fermi level can be too high."], "structure": {"cell": {"a": 5.092, "b": 9.053, "c": 7.507}, "sites": [["Y", "8f", 0, 0.1598, 0.4032], ["Ni", "4a", 0, 0, 0], ["Ni", "8e", 0.25, 0.4074, 0.25]], "relaxed_in": "r²SCAN", "starting_structure": "a calculated one, made by putting other elements into a structure from the Materials Project or the Crystallography Open Database and relaxing it with the learned potential PET-OMat"}, "values": {"filled_shells": {"Y 4d": {"electrons_per_atom": 2.2, "centre_eV": -2.31, "lower_mark_eV": -4.1, "upper_mark_eV": -0.4}, "Ni 3d": {"electrons_per_atom": 8.9, "centre_eV": -1.93, "lower_mark_eV": -3.0, "upper_mark_eV": -0.8}}, "states_at_the_fermi_level_per_eV_per_atom": 0.64, "mean_states_per_eV_per_atom_in_ranges_from_the_fermi_level": {"−1.5 to 0 eV": 1.46, "−0.3 to 0 eV": 0.81, "0 to 0.3 eV": 0.59, "0 to 1.5 eV": 0.77}, "shares_at_the_fermi_level_percent": {"Ni 3d": 41, "Y 4d": 39, "the rest": 20}, "states_at_the_fermi_level_per_eV_per_atom_of_its_element": {"Y 4d": 0.62, "Ni 3d": 0.44}}, "ground_state": {"method": "r²SCAN", "program": "our DFT code", "energy_above_hull_meV_per_atom": 13, "magnetic_order": "none"}, "notes_on_the_results": {"notes": ["Within 1.5 eV of the Fermi level the density of states, per eV and atom and averaged over about 0.1 eV, is highest (2.48) at −1.25 eV. Within 1.5 eV of the Fermi level it is lowest (0.53) at +1.15 eV."]}, "run_times": {"this_property": ["Our DFT code, r²SCAN single point with density of states (10 atoms, 320 k-points, 2,025-point k-mesh for the density of states): 24 s on 16 vCPUs (AMD EPYC)."]}}